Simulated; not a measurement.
{"property": "hyperfine couplings of a paramagnetic defect, as ESR and ENDOR would see them", "host": "crystalline InGaZnO₄, with Ga and Zn ordered in rows", "formula": "InGaZnO4", "defect": "Si on a site of Ga next to a vacancy of In", "symbol": "Si_Ga–v_In", "charge": -1, "spin_S": "1/2", "lies_on": "site 2 of In's 2 kinds (6 O at a mean 2.19 Å in the crystal)", "method": "Every coupling is calculated by DFT, and not measured, in the plane-wave PAW program VASP 6.6.1 (a patched build), with the tensors as in Szász, Hornos, Marsman and Gali (Phys. Rev. B 88, 075202). Each is under its method's name: the screened hybrid HSE06; DD-PBE0, an unscreened hybrid with a share of 1/ε∞ = 0.247 of exact exchange (with ε∞ from r²SCAN in our DFT code); the meta-GGA r²SCAN; or the GGA PBEsol. With less exact exchange a trapped carrier tends to spread further. The cell has 168 sites, on r²SCAN's lattice from our DFT code, with the Γ point alone, a cutoff of 405 eV and the PAW files Ga_d_GW, In_d, O, Si_GW and Zn_GW. The starting structure and the spin came from an earlier search over sites, shapes and spins, in r²SCAN and HSE06 in our DFT code. HSE06 relaxed it at that spin, aiming at forces under 0.05 eV/Å. Each method was then made self-consistent at that one structure and spin, from HSE06's orbitals. The contact term includes VASP's perturbative term for the core's polarisation at O, which VASP finds with a GGA's potential in every method. It leaves out the frozen core's polarisation at Ga, In, Si and Zn. The calculation is scalar-relativistic, with no spin–orbit coupling, and so has no g shift and no orbital term. It has no vibrations either. Nuclear spins, moments and abundances are from EasySpin's table, after Stone (IAEA INDC(NDS)-0658 and 0650). For Zn the quadrupole moment is from Stone's later table (INDC(NDS)-0833).", "lab_check": "For nuclei other than transition-metal guests' own, the method passed its check against 73 measured couplings of 45 centres: HSE06's median error in a coupling's size was 7%, with 65 within 30%. DD-PBE0's was 7%, r²SCAN's 10% and PBEsol's 19%. HSE06's median error in 16 measured quadrupole couplings' sizes was 8%, and 58 of 71 centres had the point group of their source's model. Signs weren't checked, and many of the measured values were read from abstracts or from others' tables. Another 8 measured centres have no finished calculation.", "known_error": "In tests in HSE06 on a few centres, the largest coupling of the atom with the most spin changed by up to 7% in a cell twice as large (5 centres, in SiC, AlN, Si₃N₄ and HfO₂), by up to 3% with a higher cutoff and finer grids (9 centres), and by under 1% when relaxed further (10). In the first two of those tests, weaker couplings changed by up to 11% and 6%. All of those were at the Γ point. For five more centres in smaller cells of InGaZnO₄, In₂O₃ and ZnO, three of them at a mean-value point, the higher cutoff and finer grids changed none by over 4%. In narrower gaps the spin reaches further, and the errors are larger: for Se⁺ in Si, in PBEsol, 512 sites on a mesh changed the nearest Si's coupling by about 20%, and a weaker one by over a factor of two. Each PAW file was tested on a few small radicals or free ions, against all-electron X2C in PySCF in the same functional, with the coupling's operator by our own code. Each isotope below has VASP's error in a for the worst test with s-like spin, and for the worst with pure p or d spin, whose a comes from polarisation alone, where there was such a test. Those errors are percentages of the all-electron HSE06 value, and a positive one lies on the side away from zero. With p or d spin, much of r²SCAN's and PBEsol's difference from HSE06 in a is this error in the core's treatment, so b and the atoms' spins compare the functionals more fairly. The field gradients weren't tested in that way. Quadrupole couplings of B, Zn, Ga, Ge and In may be somewhat off. Searching 61 defects again, with three times the random moves, found a lower state at 7 of their 183 stable charges (4%).", "definitions": "Couplings are for H = S·A·I, with the state's whole spin S, and include the sign of the isotope's magnetic moment. The isotropic part a is the contact term. The axial part b is half of the dipolar principal value of largest size, so an axial tensor has a + 2b along its axis and a − b across it. At g = 2, 28.0 MHz splits a line by 1 mT. Vzz is the electric field gradient's principal value of largest size, and η is |Vxx − Vyy|/|Vzz|. In the methods other than HSE06, b and Vzz are from the principal values whose axes lie nearest to HSE06's. An atom's spin is the net spin, in electrons, of all the space that is nearer to it than to any other atom, so a vacancy's is shared among its neighbours. The parts by angular momentum are those within its PAW sphere, which misses much of a diffuse orbital and can take in some of a neighbour's. Places are in Å from the defect's middle. They and the axes are in the Cartesian frame of the primitive cell below. A small v is a vacancy.", "structure_in_HSE06": {"in_words": "One Si lies 0.32 Å from a 5-fold site of Ga, with 4 O at 1.62 to 1.68 Å. A 6-fold site of In is empty, 3.36 Å from the Si.", "atoms_as_element_x_y_z_spin": ["Si 0.01 0.97 -1.37 0.00", "O -0.01 1.11 0.24 0.00", "O 1.38 1.73 -1.88 0.00", "O 0.05 -0.65 -1.79 0.00", "O -1.39 1.76 -1.86 0.00", "O -1.79 -1.99 0.23 0.93", "O 1.85 0.09 2.49 0.00", "O -0.04 -3.09 2.56 0.01", "O 1.82 -1.99 0.14 0.00", "O -1.88 0.05 2.60 0.01", "O 0.03 0.96 -4.16 0.00"]}, "spin_on_all_atoms_by_element": {"HSE06": {"Ga": 0.0, "In": -0.01, "O": 1.01, "Si": 0.0, "Zn": 0.01}, "DD-PBE0": {"Ga": 0.0, "In": -0.01, "O": 1.01, "Si": 0.0, "Zn": 0.01}, "r²SCAN": {"Ga": 0.0, "In": -0.01, "O": 0.99, "Si": 0.0, "Zn": 0.03}, "PBEsol": {"Ga": 0.0, "In": -0.01, "O": 0.96, "Si": 0.0, "Zn": 0.06}}, "isotopes": {"²⁹Si": {"I": "1/2", "γ/2π_MHz/T": -8.465, "natural_abundance_percent": 4.6832, "tests_on_radicals": {"with s-like spin": {"all_electron_a_in_HSE06_MHz": -416, "VASP's_error_percent": {"HSE06": 1, "r²SCAN": -5, "PBEsol": 2}}, "with pure p spin": {"all_electron_a_in_HSE06_MHz": -145, "VASP's_error_percent": {"HSE06": 3, "r²SCAN": -15, "PBEsol": 8}}, "VASP's_error_in_b_in_HSE06_percent": -1}}, "¹⁷O": {"I": "5/2", "γ/2π_MHz/T": -5.774, "Q_barn": -0.0256, "natural_abundance_percent": 0.038, "tests_on_radicals": {"with s-like spin": {"all_electron_a_in_HSE06_MHz": -275, "VASP's_error_percent": {"HSE06": 3, "r²SCAN": 15, "PBEsol": 6}}, "with pure p spin": {"all_electron_a_in_HSE06_MHz": -58.8, "VASP's_error_percent": {"HSE06": 5, "r²SCAN": 69, "PBEsol": 19}}, "VASP's_error_in_b_in_HSE06_percent": 2}}, "¹¹⁵In": {"I": "9/2", "γ/2π_MHz/T": 9.386, "Q_barn": 0.77, "natural_abundance_percent": 95.71, "tests_on_radicals": {"with s-like spin": {"all_electron_a_in_HSE06_MHz": 3007, "VASP's_error_percent": {"HSE06": -3, "r²SCAN": 0, "PBEsol": 1}}, "with pure p spin": {"all_electron_a_in_HSE06_MHz": -489, "VASP's_error_percent": {"HSE06": -3, "r²SCAN": 2, "PBEsol": -2}}, "VASP's_error_in_b_in_HSE06_percent": 0}}, "⁶⁷Zn": {"I": "5/2", "γ/2π_MHz/T": 2.669, "Q_barn": 0.122, "natural_abundance_percent": 4.1, "tests_on_radicals": {"with s-like spin": {"all_electron_a_in_HSE06_MHz": 577, "VASP's_error_percent": {"HSE06": -2, "r²SCAN": -1, "PBEsol": 0}}, "VASP's_error_in_b_in_HSE06_percent": 3}}, "⁶⁹Ga": {"I": "3/2", "γ/2π_MHz/T": 10.248, "Q_barn": 0.171, "natural_abundance_percent": 60.108, "tests_on_radicals": {"with s-like spin": {"all_electron_a_in_HSE06_MHz": 1783, "VASP's_error_percent": {"HSE06": -1, "r²SCAN": -3, "PBEsol": 0}}, "with pure p spin": {"all_electron_a_in_HSE06_MHz": -310, "VASP's_error_percent": {"HSE06": 22, "r²SCAN": 31, "PBEsol": 5}}, "VASP's_error_in_b_in_HSE06_percent": -2}}}, "about_the_shells": "No symmetry was imposed on the runs. The approximate point group has those of the crystal's operations that keep the nearby atoms within 0.07 Å (0.2 Å in a flexible network, if its bonds match), and the main spins and their couplings within 15%, in HSE06 or on a mesh if one was run. Spins and tensors are averaged over it, since the supercell and its k-point often have less symmetry than the defect. Where they split like nuclei by more than that, the group found is too low. A shell is the nuclei of one element that lie about as far from the defect's middle and whose principal values match within about 5% of the largest, by symmetry or by chance. Its values are their mean, and its place, neighbours and axis are those of one of them. Only the defect's own atoms, those with the most spin and the most strongly coupled are given, and none that lies nearly as close to the defect's image in the next cell. The values are for one frozen structure, whose spin can be gathered on fewer atoms than ESR finds. A real centre that hops or tunnels between like distortions shows their average, and one on another of the host's sites may differ.", "approximate_point_group": "C1", "shells": [{"nucleus": "²⁹Si", "count": 1, "role": "the defect's own", "place_Å": "0.01 0.97 -1.37", "from_the_nearest_atom_with_the_most_spin_Å": 3.82, "neighbours": "4 O at 1.62 to 1.68 Å", "spin_on_each_atom": {"HSE06": 0.0, "DD-PBE0": 0.0, "r²SCAN": 0.0, "PBEsol": 0.0}, "isotropic_a_MHz": {"HSE06": 0.2, "DD-PBE0": 0.2, "r²SCAN": 0.19, "PBEsol": 0.33}, "axial_b_MHz": {"HSE06": -0.27, "DD-PBE0": -0.27, "r²SCAN": -0.24, "PBEsol": -0.17}, "principal_values_in_HSE06_MHz": [0.5, 0.45, -0.35], "axis_of_b_in_HSE06": "0.46 0.76 -0.45"}, {"nucleus": "¹⁷O", "count": 1, "role": "the one with the most spin in HSE06", "place_Å": "-1.79 -1.99 0.23", "neighbours": "1 Zn at 2.02 Å and 2 In at 2.24 Å", "spin_on_each_atom": {"HSE06": 0.927, "DD-PBE0": 0.928, "r²SCAN": 0.798, "PBEsol": 0.561}, "spin_in_its_sphere_in_HSE06": {"s": 0.013, "p": 0.725}, "isotropic_a_MHz": {"HSE06": -50.4, "DD-PBE0": -50.3, "r²SCAN": -93.6, "PBEsol": -19.7}, "core's_part_of_a_in_HSE06_MHz": 115, "axial_b_MHz": {"HSE06": -133, "DD-PBE0": -133, "r²SCAN": -117, "PBEsol": -79.5}, "principal_values_in_HSE06_MHz": [-316, 82.9, 82.2], "axis_of_b_in_HSE06": "0.78 0.46 0.42", "quadrupole_coupling_eQVzz/h_MHz": {"HSE06": -14.5, "DD-PBE0": -14.6, "r²SCAN": -12.2, "PBEsol": -6.96}, "η_in_HSE06": 0.05}, {"nucleus": "¹¹⁵In", "count": 1, "place_Å": "-3.33 -0.94 1.46", "from_the_nearest_atom_with_the_most_spin_Å": 2.24, "neighbours": "6 O at 2.09 to 2.26 Å", "spin_on_each_atom": {"HSE06": -0.005, "DD-PBE0": -0.005, "r²SCAN": -0.006, "PBEsol": -0.005}, "spin_in_its_sphere_in_HSE06": {"s": -0.003, "p": -0.005}, "isotropic_a_MHz": {"HSE06": -75.0, "DD-PBE0": -73.5, "r²SCAN": -78.8, "PBEsol": -83.5}, "axial_b_MHz": {"HSE06": -2.26, "DD-PBE0": -2.24, "r²SCAN": -2.44, "PBEsol": -1.85}, "principal_values_in_HSE06_MHz": [-79.5, -73.2, -72.3], "axis_of_b_in_HSE06": "0.66 -0.40 -0.64", "quadrupole_coupling_eQVzz/h_MHz": {"HSE06": 153, "DD-PBE0": 153, "r²SCAN": 139, "PBEsol": 133}, "η_in_HSE06": 0.56}, {"nucleus": "¹¹⁵In", "count": 1, "place_Å": "-1.64 -3.86 1.46", "from_the_nearest_atom_with_the_most_spin_Å": 2.24, "neighbours": "6 O at 2.09 to 2.25 Å", "spin_on_each_atom": {"HSE06": -0.005, "DD-PBE0": -0.005, "r²SCAN": -0.006, "PBEsol": -0.005}, "spin_in_its_sphere_in_HSE06": {"s": -0.003, "p": -0.005}, "isotropic_a_MHz": {"HSE06": -70.9, "DD-PBE0": -69.5, "r²SCAN": -74.7, "PBEsol": -80.7}, "axial_b_MHz": {"HSE06": -2.12, "DD-PBE0": -2.1, "r²SCAN": -2.37, "PBEsol": -1.73}, "principal_values_in_HSE06_MHz": [-75.1, -69.4, -68.1], "axis_of_b_in_HSE06": "-0.04 0.77 -0.63", "quadrupole_coupling_eQVzz/h_MHz": {"HSE06": 164, "DD-PBE0": 164, "r²SCAN": 148, "PBEsol": 141}, "η_in_HSE06": 0.57}, {"nucleus": "⁶⁷Zn", "count": 1, "place_Å": "-1.61 -1.84 -1.78", "from_the_nearest_atom_with_the_most_spin_Å": 2.02, "neighbours": "5 O at 1.96 to 2.18 Å", "spin_on_each_atom": {"HSE06": 0.006, "DD-PBE0": 0.006, "r²SCAN": 0.02, "PBEsol": 0.03}, "spin_in_its_sphere_in_HSE06": {"s": -0.005, "p": -0.004, "d": 0.014}, "isotropic_a_MHz": {"HSE06": -19.9, "DD-PBE0": -19.7, "r²SCAN": -28.3, "PBEsol": -21.4}, "axial_b_MHz": {"HSE06": 2.01, "DD-PBE0": 2.02, "r²SCAN": 3.78, "PBEsol": 4.37}, "principal_values_in_HSE06_MHz": [-22.1, -21.6, -15.8], "axis_of_b_in_HSE06": "-0.44 -0.27 0.85", "quadrupole_coupling_eQVzz/h_MHz": {"HSE06": 5.72, "DD-PBE0": 5.74, "r²SCAN": 6.7, "PBEsol": 6.09}, "η_in_HSE06": 0.44}, {"nucleus": "¹¹⁵In", "count": 1, "place_Å": "-6.67 -0.99 1.37", "from_the_nearest_atom_with_the_most_spin_Å": 5.1, "neighbours": "6 O at 2.13 to 2.23 Å", "spin_on_each_atom": {"HSE06": 0.0, "DD-PBE0": 0.0, "r²SCAN": 0.0, "PBEsol": 0.0}, "isotropic_a_MHz": {"HSE06": -6.3, "DD-PBE0": -6.11, "r²SCAN": -9.22, "PBEsol": -9.01}, "axial_b_MHz": {"HSE06": 0.21, "DD-PBE0": 0.21, "r²SCAN": 0.24, "PBEsol": 0.29}, "principal_values_in_HSE06_MHz": [-6.57, -6.44, -5.87], "axis_of_b_in_HSE06": "0.88 -0.28 -0.38", "quadrupole_coupling_eQVzz/h_MHz": {"HSE06": -159, "DD-PBE0": -159, "r²SCAN": -150, "PBEsol": -149}, "η_in_HSE06": 0.95}, {"nucleus": "¹¹⁵In", "count": 1, "place_Å": "-3.33 -6.70 1.26", "from_the_nearest_atom_with_the_most_spin_Å": 5.06, "neighbours": "6 O at 2.14 to 2.24 Å", "spin_on_each_atom": {"HSE06": 0.0, "DD-PBE0": 0.0, "r²SCAN": 0.0, "PBEsol": 0.0}, "isotropic_a_MHz": {"HSE06": -5.12, "DD-PBE0": -4.96, "r²SCAN": -6.33, "PBEsol": -5.61}, "axial_b_MHz": {"HSE06": 0.26, "DD-PBE0": 0.26, "r²SCAN": 0.27, "PBEsol": 0.24}, "principal_values_in_HSE06_MHz": [-5.46, -5.31, -4.61], "axis_of_b_in_HSE06": "0.01 0.82 -0.57", "quadrupole_coupling_eQVzz/h_MHz": {"HSE06": 164, "DD-PBE0": 164, "r²SCAN": 155, "PBEsol": 154}, "η_in_HSE06": 0.76}, {"nucleus": "⁶⁹Ga", "count": 1, "place_Å": "-1.71 -3.84 -4.19", "from_the_nearest_atom_with_the_most_spin_Å": 4.79, "neighbours": "5 O at 1.87 to 2.15 Å", "spin_on_each_atom": {"HSE06": 0.0, "DD-PBE0": 0.0, "r²SCAN": 0.0, "PBEsol": 0.0}, "isotropic_a_MHz": {"HSE06": -3.65, "DD-PBE0": -3.57, "r²SCAN": -8.67, "PBEsol": -9.08}, "axial_b_MHz": {"HSE06": 0.23, "DD-PBE0": 0.23, "r²SCAN": 0.32, "PBEsol": 0.36}, "principal_values_in_HSE06_MHz": [-3.9, -3.85, -3.19], "axis_of_b_in_HSE06": "0.01 0.33 0.94", "quadrupole_coupling_eQVzz/h_MHz": {"HSE06": -7.59, "DD-PBE0": -7.59, "r²SCAN": -7.22, "PBEsol": -6.7}, "η_in_HSE06": 0.95}], "agreement_between_methods": {"about": "Each is against HSE06. The overlap is 1 − Σ|s − s′|/Σ(|s| + |s′|) over all atoms, and is 1 where their spins are the same. The counts and the mean are over the shells above that have a principal value of 5 MHz or more in HSE06, and the mean is of the changes' sizes, in the principal value whose axis lies nearest to that of HSE06's largest. DD-PBE0 has nearly HSE06's share of exact exchange in this host, so their agreement is little test.", "DD-PBE0": {"overlap_of_the_atoms'_spins": 1.0, "shells_with_the_same_sign_of_a": "6 of 6", "same_strongest_shell": true, "mean_change_in_the_largest_principal_value_percent": 2}, "r²SCAN": {"overlap_of_the_atoms'_spins": 0.87, "shells_with_the_same_sign_of_a": "6 of 6", "same_strongest_shell": true, "mean_change_in_the_largest_principal_value_percent": 22}, "PBEsol": {"overlap_of_the_atoms'_spins": 0.64, "shells_with_the_same_sign_of_a": "6 of 6", "same_strongest_shell": true, "mean_change_in_the_largest_principal_value_percent": 24}}, "host_crystal": {"space_group": "P2/m", "primitive_cell_Å": ["6.6346 0.0248 0.0275", "-1.6479 2.8543 0.0000", "1.6985 0.9806 8.6074"], "supercell_matrix": [[-2, -3, 1], [0, 3, -1], [-1, -3, -1]], "nearest_image_Å": 13.2}, "run_times": ["a rough start in PBEsol or PBEsol+U, an HSE06 relaxation, and the couplings in HSE06 and then in the three other methods, in VASP (167 atoms): 7,765 s on 32 vCPUs (AMD EPYC)."]}